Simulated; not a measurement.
{"formula": "C4H3AgN2O", "space_group": "P2_1/c", "property": "band gap", "method": {"name": "HSE06, without phonons or spin–orbit coupling, but for the values that name the coupling", "program": "dft", "known_error": "In our tests on 80 compounds of Cu or Ag, HSE06 missed the measured gap by 0.35 eV on average, and was usually too narrow."}, "notes": ["Coordinates of k are in the reciprocal axes of the conventional cell."], "values": {"band_gap_eV": 3.79, "gap_type": "indirect", "valence_top_at": "zone-boundary point k = (0.5, 0, 0)", "conduction_bottom_at": "zone-boundary point k = (0.5, 0.5, 0)", "least_direct_gap_eV": 4.03, "least_direct_gap_at": "zone-boundary point k = (0, 0.5, 0.5)", "band_gap_with_spin_orbit_eV": 3.78}, "structure": {"cell": {"a": 7.391, "b": 5.295, "c": 12.61, "beta": 119.17}, "sites": [["Ag", "4e", 0.1308, 0.238, 0.0452], ["C", "4e", 0.1667, 0.1968, 0.8058], ["C", "4e", 0.2745, 0.6591, 0.4314], ["C", "4e", 0.3331, 0.6129, 0.2609], ["C", "4e", 0.3652, 0.7463, 0.361], ["O", "4e", 0.2679, 0.7156, 0.0138], ["N", "4e", 0.1869, 0.0796, 0.9039], ["N", "4e", 0.2254, 0.1085, 0.7282], ["H", "4e", 0.0955, 0.1185, 0.2873], ["H", "4e", 0.3883, 0.6806, 0.2008], ["H", "4e", 0.4536, 0.5795, 0.8866]], "relaxed_in": "r²SCAN+rVV10", "starting_structure": "a measured one from the Crystallography Open Database"}, "ground_state": {"method": "r²SCAN+rVV10", "program": "dft", "energy_above_hull_meV_per_atom": 249, "band_gap_eV": 2.69, "magnetic_order": "none"}, "notes_on_the_results": {"notes": ["The gap with spin–orbit coupling is HSE06's, less the 0.01 eV that the coupling takes from the gap in r²SCAN on this structure.", "The remaining notes are on the crystal's structure and ground state.", "Its volume ends 6% smaller than in the measured structure from which it began. The calculation leaves out thermal and zero-point expansion."]}, "run_times": {"this_property": ["HSE06 single point with band energies (44 atoms, 30 k-points, bands at 8 k-points): 77 s on 16 vCPUs (AMD EPYC).", "r²SCAN single point (44 atoms, 24 k-points): 26 s on 4 vCPUs (AMD EPYC).", "r²SCAN single point (44 atoms, 105 k-points): 19 s on 16 vCPUs (AMD EPYC).", "r²SCAN single point with band energies, 3 runs (44 atoms, 24 k-points): from 6 s (bands at 11 k-points) to 25 s (bands at 78 k-points) on 16 vCPUs (AMD EPYC), summing to 50 s.", "r²SCAN+SOC single point with band energies (44 atoms, 24 k-points, with a search for the band edges over many further k-points): 27 s on 16 vCPUs (AMD EPYC).", "Together these used 48 vCPU-minutes.", "Of these, the runs added for a study of the band edges with spin–orbit coupling (methods run: r²SCAN, r²SCAN+SOC) used 27 vCPU-minutes.", "A calculation may also rest on runs that weren't added for it."]}}